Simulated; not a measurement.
{"formula": "V2NiRu", "space_group": "P4/mmm", "property": "relaxed structure and formation energy", "method": {"name": "r²SCAN", "program": "dft", "known_error": "On magnetic metals in our tests, it missed measured formation enthalpies by 0.08 eV per atom and volumes by 2% on average. Its competing phases and elements may have used any of our builds. Put on one zero, their energies agreed within 0.13 meV per atom in nine of ten, but about one magnetic run in fifty ended in another state."}, "notes": ["A learned potential took the relaxation's first steps, and DFT finished it. No distortion of lower symmetry was looked for, except any that an order of spins or orbitals brings, so the crystal may be unstable against one.", "The hull is built from a list of measured and predicted phases of these elements, in the same method. Most of those were relaxed by a learned potential and then loosely by DFT, which in a few left the potential's cell as it was.", "In our tests the cohesive energies of 22 transition metals missed by 0.4 eV per atom on average, and a compound carries its elements' errors in proportion.", "The states at the Fermi level are averaged over about 0.1 eV.", "The formation energy is relative to bcc V, ferromagnetic fcc Ni and hcp Ru.", "Our list of phases has no other structure of this formula, so none was compared."], "caution": "Some of these results are doubtful; see the notes after them.", "values": {"formation_energy_eV_per_atom": -0.212, "energy_above_hull_meV_per_atom": 107, "cohesive_energy_eV_per_atom": 5.29, "band_gap_eV": 0.0, "states_at_fermi_level_per_eV_per_atom": 0.91, "unenhanced_sommerfeld_coefficient_mJ_per_K2_per_mol_of_atoms": 2.14, "density_g_per_cm3": 8.63, "volume_Å3_per_atom": 12.59, "magnetic_order": "antiferromagnetic", "kind_of_order_is_decided_in_this_method": true, "net_moment_μB_per_formula_unit": 0.0, "dimensions_of_bonding": 3, "is_polar": false, "nearest_neighbours_Å": {"V–Ni": 2.58, "V–Ru": 2.58}, "neighbours": {"V": "4 Ni at 2.58 Å, 4 Ru at 2.58 Å and 4 V at 2.68 Å [cuboctahedron]", "Ni": "8 V at 2.58 Å and 4 Ru at 2.68 Å [cuboctahedron]", "Ru": "8 V at 2.58 Å and 4 Ni at 2.68 Å [cuboctahedron]"}, "shortest_distances_of_other_pairs_Å": {"Ni–Ni": 3.51, "Ru–Ru": 3.51}, "lowest_mixture_of_other_formulas": [{"formula": "V5Ru3", "space_group": "Cmmm", "share_of_atoms": 0.667, "formation_energy_eV_per_atom": -0.367, "structure_is_from": "Alexandria"}, {"formula": "VNi3", "space_group": "I4/mmm", "share_of_atoms": 0.333, "formation_energy_eV_per_atom": -0.223, "structure_is_from": "the Materials Project"}], "energy_above_that_mixture_meV_per_atom": 107}, "structure": {"cell": {"a": 3.786, "c": 3.512}, "sites": [["V", "2e", 0, 0.5, 0.5], ["Ni", "1a", 0, 0, 0], ["Ru", "1c", 0.5, 0.5, 0]], "relaxed_in": "r²SCAN", "before_relaxation": {"source": "a calculated one from the Alexandria database", "space_group": "P4/mmm", "cell": {"a": 3.791, "c": 3.575}, "sites": [["V", "2e", 0, 0.5, 0.5], ["Ni", "1a", 0, 0, 0], ["Ru", "1c", 0.5, 0.5, 0]]}}, "notes_on_the_results": {"notes": ["DFT often gives a metal weak moments that the real one lacks, so this one's may not be real."]}, "run_times": {"relaxation_and_ground_state": ["The learned potential PET-OMat, first guess at the structure, which DFT may not use (4 atoms): 10 s on 4 vCPUs (AMD EPYC).", "r²SCAN single point, 9 runs: from 4 s (4 atoms, 600 k-points, light settings) to 30 s (16 atoms, 192 k-points, spin-polarised, light settings) on 4 vCPUs (Intel Xeon), summing to 2.5 min.", "r²SCAN single point (16 atoms, 1,078 k-points, spin-polarised): 41 s on 16 vCPUs (Intel Xeon).", "r²SCAN relaxation, 3 runs (4 atoms, 686 k-points, 6 steps): from 9 s to 19 s (spin-polarised) on 4 vCPUs (Intel Xeon), summing to 45 s.", "r²SCAN relaxation, 3 runs: from 12 s (4 atoms, 4,312 k-points, spin-polarised, 6 steps) to 51 s (16 atoms, 192 k-points, spin-polarised, 4 steps) on 16 vCPUs, summing to 78 s.", "r²SCAN single point, 5 runs (spin-polarised, light settings): from 28 s (8 atoms, 300 k-points) to 55 s (4 atoms, 600 k-points) on 4 vCPUs (Intel Xeon), summing to 3.4 min.", "r²SCAN single point with band energies (16 atoms, 1,078 k-points, bands at 125 k-points, spin-polarised): 2.3 min on 16 vCPUs (Intel Xeon).", "Together these used 95 vCPU-minutes."]}}